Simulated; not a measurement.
{"formula": "C8H2Cl2N2O2", "space_group": "Pnma", "property": "effective masses", "method": {"name": "r²SCAN+rVV10 without spin–orbit coupling or phonons, as the bare bands' conductivity masses, averaged over each edge's carriers at 300 K", "program": "The DFT code and BoltzTraP2 26.3.1"}, "notes": ["A carrier's mass is the harmonic mean over directions.", "The distance to the next band is the least at one k-point, among the states within 0.1 eV of the edge.", "A density-of-states mass gives the effective density of states at 300 K, and can lie under the conductivity mass where a band isn't parabolic.", "The remaining notes are on the crystal's structure and ground state.", "In a crystal of molecules, the gap in r²SCAN+rVV10 was typically 35 to 45% narrower than by G₀W₀ in our tests."], "caution": "Some of these results are doubtful; see the notes after them.", "values": {"electron_mass_mₑ": 2.5, "electron_masses_by_direction_mₑ": {"along b": 2.3, "along a": 2.3, "along c": 3.0}, "electron_density_of_states_mass_mₑ": 2.2, "effective_density_of_conduction_states_at_300_K_per_cm3": 8e+19, "conduction_bottom_at": "Γ", "distance_to_the_next_conduction_band_eV": 0.0, "hole_mass_mₑ": 7.0, "hole_masses_by_direction_mₑ": {"along c": 3.9, "along b": 8.4, "along a": 18}, "hole_density_of_states_mass_mₑ": 6.1, "effective_density_of_valence_states_at_300_K_per_cm3": 3.8e+20, "valence_top_at": "Γ", "distance_to_the_next_valence_band_eV": 0.0}, "structure": {"cell": {"a": 16.314, "b": 6.235, "c": 8.446}, "sites": [["C", "4c", 0.0321, 0.25, 0.1045], ["C", "4c", 0.2778, 0.25, 0.4658], ["C", "4c", 0.3084, 0.25, 0.3093], ["C", "4c", 0.3308, 0.25, 0.5955], ["C", "4c", 0.3935, 0.25, 0.2892], ["C", "4c", 0.4166, 0.25, 0.5755], ["C", "4c", 0.4256, 0.25, 0.1343], ["C", "4c", 0.4468, 0.25, 0.4208], ["H", "4c", 0.203, 0.25, 0.195], ["H", "4c", 0.4496, 0.25, 0.801], ["O", "4c", 0.263, 0.25, 0.1792], ["O", "4c", 0.4713, 0.25, 0.6915], ["N", "4c", 0.1017, 0.25, 0.1295], ["N", "4c", 0.452, 0.25, 0.0075], ["Cl", "4c", 0.174, 0.25, 0.4932], ["Cl", "4c", 0.2932, 0.25, 0.7844]], "relaxed_in": "r²SCAN+rVV10", "starting_structure": "a measured one from the Crystallography Open Database"}, "ground_state": {"method": "r²SCAN+rVV10", "program": "dft", "energy_above_hull_meV_per_atom": 306, "magnetic_order": "none"}, "notes_on_the_results": {"notes": ["The remaining notes are on the crystal's structure and ground state.", "Its volume ends 6% smaller than in the measured structure from which it began. The calculation leaves out thermal and zero-point expansion."], "on_the_method": {"known_error": "We have no test on crystals of molecules or on bands as narrow as its holes', whose masses depend strongly on the functional, and whose real carriers often hop as small polarons."}}, "run_times": {"this_property": ["r²SCAN+rVV10 single point with band energies, 6 runs (64 atoms, 12 k-points): from 13 s (bands at 16 k-points) to 2.1 min (bands at 320 k-points) on 16 vCPUs, summing to 5.2 min.", "BoltzTraP2, band interpolation and Boltzmann transport (64 atoms, 8 bands, 214 irreducible k-points): 6 s on 4 vCPUs (AMD EPYC).", "Together these used 83 vCPU-minutes."]}}